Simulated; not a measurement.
{"formula": "LaRh3Ge2", "space_group": "Imma", "property": "relaxed structure and formation energy", "method": {"name": "r²SCAN", "program": "our DFT code", "known_error": "On alloys and other crystals with few anions or none in our tests, it missed measured formation enthalpies by 0.05 eV per atom and volumes by 1.5% on average. Its competing phases and elements may have used any of our builds. Put on one zero, their energies agreed within 0.13 meV per atom in nine of ten, but about one magnetic run in fifty ended in another state."}, "notes": ["A learned potential took the relaxation's first steps, and DFT finished it. No distortion of lower symmetry was looked for, except any that an order of spins or orbitals brings, so the crystal may be unstable against one.", "The hull is built from a list of measured and predicted phases of these elements, in the same method. Most of those were relaxed by a learned potential and then loosely by DFT, which in a few left the potential's cell as it was.", "In our tests the cohesive energies of 22 transition metals missed by 0.4 eV per atom on average, and a compound carries its elements' errors in proportion.", "The states at the Fermi level are averaged over about 0.1 eV.", "A label such as Rh1 counts that element's sites, in the structure's order.", "The formation energy is relative to double hcp La, fcc Rh and diamond Ge."], "values": {"formation_energy_eV_per_atom": -0.911, "energy_above_hull_meV_per_atom": 0, "cohesive_energy_eV_per_atom": 5.58, "band_gap_eV": 0.0, "states_at_fermi_level_per_eV_per_atom": 0.16, "unenhanced_sommerfeld_coefficient_mJ_per_K2_per_mol_of_atoms": 0.37, "density_g_per_cm3": 9.43, "volume_Å3_per_atom": 17.4, "magnetic_order": "none", "dimensions_of_bonding": 3, "is_polar": false, "nearest_neighbours_Å": {"Rh–Ge": 2.47, "La–Rh": 3.18}, "neighbours": {"La": "12 Rh (6 at 3.18 to 3.20 and 6 at 3.61 to 3.63 Å), 6 Ge (2 at 3.29, 2 at 3.31 and 2 at 3.33 Å) and 2 La at 3.73 Å", "Rh1": "4 Ge at 2.51 Å, 4 Rh at 2.86 Å and 4 La (2 at 3.20 and 2 at 3.61 Å)", "Rh2": "4 Ge (2 at 2.47 and 2 at 2.51 Å), 4 Rh (2 at 2.86 and 2 at 2.89 Å) and 4 La (2 at 3.18 and 2 at 3.63 Å) [1 more Rh at 3.24 Å]", "Ge": "6 Rh (2 at 2.47 and 4 at 2.51 Å), 1 Ge at 2.82 Å and 3 La (1 at 3.29, 1 at 3.31 and 1 at 3.33 Å)"}, "lowest_mixture_of_other_formulas": [{"formula": "LaRh6Ge4", "space_group": "P-6m2", "share_of_atoms": 0.458, "formation_energy_eV_per_atom": -0.785, "structure_is_from": "the Materials Project"}, {"formula": "LaRh2Ge", "space_group": "Cmcm", "share_of_atoms": 0.333, "formation_energy_eV_per_atom": -0.931, "structure_is_from": "OQMD"}, {"formula": "LaRh2Ge2", "space_group": "I4/mmm", "share_of_atoms": 0.208, "formation_energy_eV_per_atom": -0.967, "structure_is_from": "the Materials Project"}], "energy_above_that_mixture_meV_per_atom": -39}, "structure": {"cell": {"a": 7.401, "b": 9.885, "c": 5.707}, "sites": [["La", "4e", 0, 0.25, 0.7078], ["Rh", "4c", 0.25, 0.25, 0.25], ["Rh", "8f", 0.2809, 0, 0], ["Ge", "8h", 0, 0.0805, 0.2036]], "relaxed_in": "r²SCAN", "before_relaxation": {"source": "a guess, made by putting other elements into another crystal's structure, and relaxing or resizing it with learned potentials", "space_group": "Imma", "cell": {"a": 7.439, "b": 9.892, "c": 5.708}, "sites": [["La", "4e", 0, 0.25, 0.7177], ["Rh", "4c", 0.25, 0.25, 0.25], ["Rh", "8f", 0.2761, 0, 0], ["Ge", "8h", 0, 0.0814, 0.2118]]}}, "notes_on_the_results": {"notes": ["An estimate puts this formula's other structure higher. It rests on a stored DFT result in ABINIT's r²SCAN, shifted by a fit to the scale of our DFT code's r²SCAN. Only the shift depends on a structure that a learned potential relaxed. The nearest is in space group P6/mmm, and is estimated to lie about 25 meV per atom higher.", "The relaxed crystal is itself among the listed phases, one built by analogy with a form of LaRh₃Si₂.", "No lower state came from starting with parallel spins.", "Its electrons could fill whole bands, but these overlap the next by at least 0.72 eV."]}, "run_times": {"relaxation_and_ground_state": ["The learned potential PET-MAD, first guess at the structure, which DFT may not use (12 atoms): 10 s on 4 vCPUs (AMD EPYC).", "Our DFT code, r²SCAN single point, 4 runs (12 atoms): from 9 s (45 k-points, spin-polarised) to 27 s (144 k-points, spin-polarised, light settings) on 4 vCPUs, summing to 61 s.", "Our DFT code, r²SCAN single point (12 atoms, 576 k-points): 11 s on 16 vCPUs (Intel Xeon).", "Our DFT code, r²SCAN relaxation (12 atoms, 192 k-points, 6 steps): 20 s on 16 vCPUs (Intel Xeon).", "Our DFT code, r²SCAN single point with band energies (12 atoms, 240 k-points, bands at 188 k-points): 34 s on 16 vCPUs (Intel Xeon).", "Together these used 22 vCPU-minutes."]}}